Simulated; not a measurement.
{"film": "amorphous In–Ga–Zn oxide (In:Ga:Zn = 2:2:1)", "defect": "one added H", "method": "Plane-wave PAW DFT in VASP 6.6.1, with the potentials In_d, Ga_d_GW, Zn, O and H, at 450 eV, in a periodic amorphous cell of about 72 metal atoms, made self-consistent at the one k-point (¼, ¼, ¼). Each run begins with a rough one in PBEsol, which in a charged cell gives a BRMIX warning, as it starts from neutral atoms. Every run is a single point at a structure that r²SCAN relaxed in our DFT code, in a cell that a learned potential had quenched. A defect's structure is a minimum from a search about one site. It needn't be the lowest there, nor its charge the stable one. The cell has one defect for about 100 O, and a uniform background cancels any charge. Its O are matched to the perfect film's by the least movement, which also names any vacant site, and a distance from the defect is from the nearest of that site and its H. r²SCAN and LAK are meta-GGAs, and HSE06 is a screened hybrid. A quadrupole coupling, as NMR sees it, is C_Q = eQV_zz/h, where V_zz is the largest principal value in size of the electric field gradient at the nucleus, with the atoms at rest and no spin. η is that tensor's asymmetry, from 0 to 1, and near 1 the sign of C_Q means little. Q is 2.85783 for ²H, −25.58 for ¹⁷O, 772 for ¹¹⁵In, 107 for ⁷¹Ga and 122 for ⁶⁷Zn, in mb (Pyykkö, Mol. Phys. 116, 1328, 2018), the last good to 8%. The cores are frozen, so their polarisation is left out. The atoms described are any H, any hydroxyl's O, the nearest metal to any H on metal and, where electrons are trapped, the nearby metal or pair of metals whose spheres gain most s electrons in r²SCAN. Beside an H, those must also match the metals that hold the electrons in our DFT code. If that leaves no O or no metal, the most changed one is added, which is that within 4 Å whose 1s level the defect moves most, up or down. In, Ga and Zn count as bonded to O within 2.65, 2.35 and 2.5 Å, and to H within 2.45, 2.2 and 2.25, and H to O within 1.3.", "film's_making": "The film is modelled by 8 cubic, periodic and stoichiometric cells of 168 atoms, with no surface and no hydrogen of their own. A learned potential cooled each from a melt, at 10 K/ps from 1,900 to 700 K, at no pressure. r²SCAN relaxed the cells to zero pressure, though a cube keeps a shear stress of about 1 GPa, and aged them: it put a vacancy (neutral, and +2) or a proton at each O, or a hydride beside each metal atom, relaxed, undid that and relaxed again, and kept any form that was over 0.04 eV lower with no O–O or metal–metal bond. A wider search can still find lower ones. A sputtered or ALD film isn't made so, and its structure may differ.", "known_errors": "Against PySCF's r²SCAN with all electrons in 11 small molecules, the gradients at In, Ga and Zn were on average 10 to 12% too small with the usual potentials, and 2 to 4% with semicore ones, which free the next s and p shells. With either they were about 4% too small at O, and 3% too large at H. In four cells of amorphous InGaZnO₄, semicore potentials raised In's by 10%, Ga's by 9% and Zn's by 4%. No value here is corrected for that. In five defects' cells with the usual potentials, a cutoff of 600 eV or four k-points moved an element's in r²SCAN by under 1% on average. No larger cell was tried, and no second code has repeated a film.", "lab_check": "Against seven measured couplings of Zn, Ga and O in crystalline oxides and hydroxides, r²SCAN's median miss was 20%, which misses our bar of 15%, LAK's 20% and HSE06's 18%. r²SCAN's were 20 to 26% too small at three Ga, 43% at the one Zn, and up to 17% too large at three O. With semicore potentials, which we tried afterwards, its median miss was 18%. We found none at In or H, or in a film.", "series": "Quadrupole couplings: added H atoms in amorphous In–Ga–Zn oxide (In:Ga:Zn = 2:2:1)", "cell": {"name": "cell 4, site 126", "atoms_with_no_defect": "In28 Ga28 Zn14 O98", "side_Å": 13.07, "film's_density_g/cm³": 5.88}, "charge": "−1", "hydrogen_is": "H on metal", "atoms_within_4_Å_of_the_defect_or_described_below,_by_their_numbers_in_this_cell,_xyz_in_Å": "H 168: 0.00 0.00 0.00; In 11: -1.47 -0.67 -0.66; O 149: -0.57 -2.35 1.31; O 126: -1.22 0.98 2.55; O 91: -1.88 0.59 -2.30; In 5: -0.14 3.09 -0.44; O 115: -0.86 -2.10 -2.17; In 0: -0.28 -1.05 2.98; O 120: -2.02 2.49 0.14; O 72: 0.86 0.22 -3.14; O 71: 0.95 2.92 1.33; Ga 50: 1.12 -3.06 0.95; O 85: 1.40 0.21 3.09; O 122: -3.30 -1.01 0.29; O 117: 1.48 2.65 -1.71; Ga 43: 2.29 1.14 -2.40; O 70: 2.07 -2.84 -0.56; In 1: 0.44 2.10 3.11; Ga 55: -2.58 2.11 1.94; Ga 30: 0.20 -1.45 -3.58; O 93: 1.99 -2.41 2.43", "about_this_form": ["This form came from a search for H on metal, which usually isn't the lowest at this charge: in r²SCAN a hydroxyl beside a metal–metal bond is often lower.", "The film doesn't go back once this defect is undone, so its changes include a lasting rearrangement."], "nuclei": [{"nucleus": "²H of atom 168", "is": "an H on metal", "neighbours_(and_how_many_O_each_metal_has)": "In at 1.75 Å (3 O); nearest O at 2.75 and 2.99 Å", "C_Q_MHz": {"r²SCAN": 0.055, "LAK": 0.058, "HSE06": 0.056}, "η": {"r²SCAN": 0.08, "LAK": 0.09, "HSE06": 0.08}}, {"nucleus": "¹⁷O of atom 91", "is": "the most changed O within 4 Å", "neighbours_(and_how_many_O_each_metal_has)": "In at 2.09 Å (5 O), In at 2.10 Å (6 O), In at 2.10 Å (3 O)", "from_the_defect_Å": 3.03, "in_the_perfect_film": "In at 2.04 Å (5 O), In at 2.11 Å (5 O), In at 2.11 Å (5 O)", "moved_from_there_Å": 0.4, "in_the_perfect_film_in_r²SCAN": {"C_Q_MHz": 3.25, "η": 0.79}, "C_Q_MHz": {"r²SCAN": 4.34, "LAK": 3.98, "HSE06": 4.6}, "η": {"r²SCAN": 0.68, "LAK": 0.72, "HSE06": 0.66}}, {"nucleus": "¹¹⁵In of atom 11", "is": "the nearest metal to an H on metal", "neighbours": "O at 2.09, 2.10 and 2.17 Å; H at 1.75 Å; nearest metal In at 3.42 Å", "from_the_defect_Å": 1.75, "in_the_perfect_film": "O at 2.04, 2.06, 2.12, 2.26 and 2.28 Å; nearest metal Ga at 3.14 Å", "moved_from_there_Å": 1.64, "in_the_perfect_film_in_r²SCAN": {"C_Q_MHz": -218, "η": 0.81}, "C_Q_MHz": {"r²SCAN": -331, "LAK": -323, "HSE06": -347}, "η": {"r²SCAN": 0.82, "LAK": 0.82, "HSE06": 0.83}}], "other_atoms_within_4_Å": {"columns": "the atom (and its neighbours), its distance from the defect in Å, C_Q in MHz in the perfect film in r²SCAN, the same here in r²SCAN, LAK and HSE06, and η here in r²SCAN", "rows": ["O 149 (In2Ga) 2.75 4.38 3.03 2.82 3.19 0.34", "O 126 (In2Ga) 2.99 5.67 5.41 5.15 5.58 0.56", "In 5 (5 O) 3.12 -248 -246 -243 -262 0.56", "O 115 (InGa2) 3.14 5.58 5.70 5.29 5.97 0.24", "In 0 (5 O) 3.17 -195 -233 -230 -244 0.53", "O 120 (In2Ga) 3.21 5.01 5.07 4.64 5.36 0.43", "O 72 (InGa2) 3.26 5.77 5.69 5.31 5.92 0.59", "O 71 (In2Zn) 3.34 4.73 4.91 4.42 5.18 0.69", "Ga 50 (4 O) 3.39 18.7 18.2 18.2 18.9 0.94", "O 85 (In2Ga) 3.40 6.05 5.98 5.54 6.23 0.35", "O 122 (In2Ga) 3.47 4.82 5.24 4.76 5.56 0.67", "O 117 (In2Ga) 3.49 4.99 5.48 5.09 5.74 0.54", "Ga 43 (4 O) 3.51 -12.7 -12.6 -12.7 -13.1 0.65", "O 70 (In2Ga) 3.56 4.95 5.08 4.60 5.39 0.31", "In 1 (4 O) 3.78 241 241 237 259 0.71", "Ga 55 (5 O) 3.86 14.3 15.4 15.6 15.9 0.41", "Ga 30 (4 O) 3.87 -12.7 -12.5 -12.6 -13.0 0.36", "O 93 (InGa2) 3.96 4.85 -4.21 -3.96 -4.37 0.90"]}, "run_times": ["r²SCAN ground state, with core levels and field gradients, in VASP, 2 runs (168 to 169 atoms): 670 to 1,247 s each on 16 vCPUs (AMD EPYC).", "LAK ground state, with core levels and field gradients, in VASP (169 atoms): 673 s on 16 vCPUs (Intel Xeon).", "HSE06 ground state, with core levels and field gradients, in VASP (169 atoms): 3,237 s on 16 vCPUs (AMD EPYC)."]}